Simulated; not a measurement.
{"formula": "La2Pd4AuGe3", "space_group": "P-4m2", "property": "Mössbauer parameters", "of": {"nucleus": "197Au"}, "method": {"name": "r²SCAN", "program": "dft", "known_error": "Those of linear gold(I) were 11 to 38% too small, and those of square-planar gold(III) up to 1.9 mm/s off, most of all where the measured one is near zero."}, "notes": ["Spin–orbit coupling is left out, which can move the gradients at and beside Au. In our tests it moved some heavy elements' by next to nothing, and Bi's in Bi₂Se₃ by over half.", "The line was fitted to shifts from −1.47 to +2.45 mm/s, so one outside that range may be further off."], "structure": {"cell": {"a": 4.39, "c": 10.323}, "sites": [["La", "2g", 0, 0.5, 0.2557], ["Pd", "1a", 0, 0, 0], ["Pd", "1b", 0.5, 0.5, 0], ["Pd", "2g", 0, 0.5, 0.6435], ["Au", "1c", 0.5, 0.5, 0.5], ["Ge", "1d", 0, 0, 0.5], ["Ge", "2g", 0, 0.5, 0.8788]], "relaxed_in": "r²SCAN", "starting_structure": "a calculated one from the Alexandria database"}, "values": {"sites": {"Au": {"isomer_shift_mm_per_s": null, "quadrupole_splitting_mm_per_s": 1.58, "Vzz_1e21_V_per_m2": 14.9, "asymmetry": 0, "Vzz_axis": "along c"}}}, "ground_state": {"method": "r²SCAN", "program": "dft", "energy_above_hull_meV_per_atom": 42, "magnetic_order": "none"}, "notes_on_the_results": {"notes": ["The parameters are for atoms at rest. Velocities are for the γ ray of 77.3 keV. The splitting has the sign of eQVzz, for the ground level's tabulated quadrupole moment Q of +547 mb (Stone, IAEA, INDC(NDS)-0833, 2021).", "At Au the isomer shift comes out as +3.41 mm/s.", "By Löwdin's projections in the DFT code, Au's d orbitals hold 9.66 electrons, and dxy + dx²−y² − (dxz + dyz)/2 − dz² is +0.01, with z along the axis of Vzz. These counts move charge from anions to cations, so they compare only between sites with like neighbours, and to about 0.03 electron. A positive imbalance makes Vzz more positive, but uneven p orbitals, which aren't counted, often outweigh it.", "The isomer shift is against a source in Pt, from the density at the nucleus by a straight line that is fitted to the measured shifts of 12 sites. It misses those by nearly a fifth of their range, so the shift isn't given as a value."]}, "run_times": {"this_property": ["r²SCAN single point with electric field gradients (10 atoms, 1,960 k-points): 3.9 min on 4 vCPUs (Intel Xeon).", "r²SCAN single point with electric field gradients on a coarser k-mesh as a check (10 atoms, 968 k-points): 86 s on 4 vCPUs (Intel Xeon).", "r²SCAN single point (10 atoms, 432 k-points): 46 s on 4 vCPUs (AMD EPYC).", "Together these used 24 vCPU-minutes."]}}